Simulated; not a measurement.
{"formula": "WB", "space_group": "Cmcm", "property": "core-level shift in X-ray photoemission", "of": {"line": "W 4f", "reference": "tungsten, in space group 229"}, "method": {"name": "r²SCAN without spin–orbit coupling, with a core electron lifted to the Fermi level on one atom in a supercell of 48 atoms, and the valence electrons relaxed (ΔSCF). Our own script subtracts the reference crystal's result", "program": "VASP 6.6.1", "known_error": "In our tests on 43 lines of metals it missed the measured shifts by 0.3 eV on average, and Pd's and Pt's in intermetallics were about 0.6 too high."}, "notes": ["A positive shift is a higher binding energy than the reference's. The initial-state part is from the level's depth in the ground state, and the screening part is positive where the hole is screened less well than in the reference. Satellites, vibrations and surfaces are left out.", "The level's depth is from the crystal's own cell, and the screening part from two runs of the supercell with the same settings, with the hole and without. There the hole's atom is a species of its own, and the others may have softer PAW files.", "The reference was calculated at its measured structure.", "The remaining notes are on the crystal's structure and ground state.", "A real form can lie above another if it is made at high pressure or temperature. DFT can also misrank two forms, as r²SCAN puts rutile above anatase, and hcp Co above bcc."], "structure": {"cell": {"a": 3.161, "b": 8.456, "c": 3.096}, "sites": [["W", "4c", 0, 0.1446, 0.25], ["B", "4c", 0, 0.4387, 0.25]], "relaxed_in": "r²SCAN", "starting_structure": "a calculated one from the Materials Project"}, "values": {"binding_energy_from_the_fermi_level_eV": 31.73, "binding_energy_shift_eV": 0.33, "initial_state_part_eV": 0.49, "screening_part_eV": -0.15, "counted_from": "the Fermi level", "reference_counted_from": "the Fermi level"}, "ground_state": {"method": "r²SCAN", "program": "our DFT code", "energy_above_hull_meV_per_atom": 15, "magnetic_order": "none"}, "notes_on_the_results": {"notes": ["The remaining notes are on the crystal's structure and ground state.", "The crystal lies 15 meV per atom above another structure of this formula, a measured one (COD 9008954) in space group I4_1/amd."]}, "run_times": {"this_property": ["VASP, r²SCAN ground state with its core levels, 2 runs: 26 s (1 atom, 24×24×24 k-mesh) and 46 s (4 atoms, 4,992 k-points) on 16 vCPUs.", "VASP, r²SCAN ΔSCF core-level binding energy from a ground state and a core-hole run, 2 runs: 5.2 min (27 atoms, 4×4×4 k-mesh) and 12 min (48 atoms, 48 k-points) on 16 vCPUs.", "Together these used 4.9 vCPU-hours.", "Its runs, timed or not, include those on its reference."]}}